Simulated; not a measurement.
{"property": "core-level binding energies and their shifts (XPS)", "surface": "bare Si(111), with adatoms and rest atoms (2×2)", "species": "InMe3 (trimethylindium), after a reaction on the surface. It is split into CH3In (bonded to the surface's Si) and 2 × CH3 (bonded to the surface's Si). Within the adsorbate 2 In–C bonds opened. Within the slab 3 Si–Si bonds opened and 1 Si–Si bond formed.", "structure_from": "r²SCAN+rVV10 in our DFT code relaxed it, after a search with a learned potential. That search was for the whole adsorbate and met this product on the way, so other products may lie lower, and the barrier to it wasn't calculated. In that functional it lies at -4.40 eV from the clean slab and the free adsorbate.", "series": ["Core levels of the products of the adsorption of the compounds MMe3 on bare Si(111), with adatoms and rest atoms (2×2), changing the central atom M", "Core levels of the products of the adsorption of InMe3 on Si(111), changing how the surface is ended"], "slab": "The slab was cut from the bulk crystal, with 3 bilayers, adatoms on T4 sites and an H-capped back. The lowest bilayer and its H are held. Here its cell has 75 Si, 21 H, In and 3 C in all, on 1.54 nm², which makes 0.65 of the added species per nm². The (2×2) pattern is a model of the real face's larger 7×7 reconstruction.", "definition": "A binding energy is the energy that takes one electron out of that atom's core shell, with the other electrons relaxed and the nuclei held, as in the main line of an X-ray photoelectron spectrum (XPS). It counts from the clean face's vacuum level, with the substrate's own lines held where they are on the clean face, as spectra are aligned in practice. A measured spectrum counts from the sample's Fermi level, and so lies several eV lower, so it's the distances between the lines here, the substrate's included, that compare with one. A shift is this line less the other, so that a positive one is a higher binding energy. Its initial-state part is the change in the depth of the shell's Kohn–Sham level without a hole, and its final-state part is the rest, which is negative where the hole is better screened. Satellites, multiplets and vibrations are left out.", "method": "Plane-wave PAW DFT in VASP 6.6.1, in r²SCAN, HSE06 and PBEsol, all on that one structure, with a cutoff of 450 eV, real-space projectors, Gaussian smearing of 0.05 eV, a shifted 2×2 mesh, and the Coulomb kernel cut off across the vacuum. The PAW files are Si_GW, H, In_d and C. Each energy is the difference of two self-consistent total energies, with and without the hole (ΔSCF). The hole is spherical and has no spin, and the rest of the core is frozen. The runs have no spin. The electron leaves the slab. Our own classical correction turns the thin slab, with a hole in every cell, into a thick solid with one hole. It treats the hole as a charge in a layered dielectric (after Komsa and Pasquarello, Phys. Rev. Lett. 110, 095505, 2013), whose permittivity is the slab's own answer to a field in r²SCAN. With a hole the bands' fillings are held, with few or no empty bands, so VASP's warnings of too few bands and of their order are expected. The energy is minimised until a step gains under 3 meV, or for at most 16 steps (twice, if those still gain over 30), in PBEsol from the ground state's orbitals, and then in each other functional from the last one's. That aims at the state which grows out of the ground state, though where the hole pulls an empty level down, electrons can drift into it. HSE06 took one point of that mesh, plus r²SCAN's change from there to the whole mesh. Charges are Bader's, from critic2, and count the hole's own. They're only a rough guide to a shift, since a hole makes its atom's basin swell, and the border between two atoms of one element moves easily. So a species' gain of Bader electrons overstates what the hole draws from the slab, most of all where its atom is bonded to the surface. A bond here is a distance within about 0.4 Å of the sum of two covalent radii.", "scale": "The calculation gives only differences, so each functional is made to match one measured line of each element, which no shift depends on: In 3d5/2 at 443.9 eV from the Fermi level in indium (as given by the X-Ray Data Booklet), with HSE06 made to match r²SCAN on InMe3 gas instead; C 1s at 290.84 eV in CH4 gas (as given by Wang and Chong, 2025); Si 2p3/2 at 107.1 eV in SiH4 gas (our estimate from the 107.3 eV that Ozaki et al., 2016 give for Si 2p, which we take for the doublet's centre). ", "known_errors": "Our lab check was on bare and ended faces of Si, Ge, diamond and SiC, small organic molecules on Si and Ge, and bare III–V faces. r²SCAN missed 31 measured shifts between two lines of one element in one sample by 0.12 eV on average, or 25% of their mean size (HSE06 by 0.12 eV and PBEsol by 0.14 eV), and by 0.6 at most, and had the right sign in 24 of the 25 of 0.2 eV or more. It missed 6 distances between lines of unlike elements by 0.17 eV on average, or 0.06% (HSE06 by 0.16 eV and PBEsol by 0.24 eV), and by 0.3 at most. In a change of those from one species or surface to another it missed by 0.23 eV, or 25% of the changes' mean size. That met our own marks. It had no case like this one, with such a species on this sort of substrate, so these values' errors may be larger. The scale of In is set in a metallic crystal, and carries over to other materials less well. On such scales r²SCAN's binding energies of gases were off from measurements by -0.1 to +0.1 eV for Sn, -1.2 to -0.3 eV for Ti, -1.1 to -0.3 eV for Cr, +0.3 to +0.4 eV for Fe and +0.2 to +0.9 eV for Co (at most 0.3%), and no other element was tested. A distance between such a line and another element's has that error too, and shifts between like compounds should be surer. On the molecules by which we chose the PAW files, r²SCAN's shifts differed on average from those of all-electron PySCF, whose whole core relaxes, by 0.04 eV for In (2%; 3 molecules; 0.08 eV in the final-state part alone), 0.05 eV for C (1%; 10 molecules; 0.03 eV in the final-state part alone) and 0.18 eV for Si (7%; 6 molecules; 0.11 eV in the final-state part alone). In tests on a few insulators and semiconductors, a line moved by 0.03 eV on average and 0.16 at most with the holes twice as far apart, at the same coverage (21 holes, in PBEsol); by 0.03 eV on average and 0.10 at most with a thicker slab (9 holes, in PBEsol); by 0.01 eV on average and 0.08 at most with a finer k-mesh (15 holes, in PBEsol); by 0.03 eV on average and 0.13 at most with a cutoff of 600 eV and exact projectors (9 holes, in r²SCAN). No shift of a surface species from a free molecule was checked against measurements, and such a one also has the error of the face's vacuum level. The lines are for this coverage, and include the field of the species in the other cells. In three PBEsol tests outside metals, a quarter of the coverage moved a line by 0.14 to 0.37 eV, or 14 to 27% of the species' change to the vacuum level. A line also depends on its structure: bonds 0.02 Å shorter moved one molecule's Hf 4f by 0.22 eV.", "substrate": {"about": "Its own lines are of a hole on one atom near the clean slab's middle, which is only 4 Å under its outermost atoms, moved by their initial-state shifts to the mean of that element's atoms there.", "binding_energy_eV": {"Si 2p3/2": {"r²SCAN": 104.08, "HSE06": 104.1, "PBEsol": 104.23}}, "electronic_permittivity_in_the_slab's_middle_in_r²SCAN": 15.1, "change_of_the_vacuum_level_from_the_clean_face's_in_r²SCAN_eV": -0.3}, "lines": [{"line": "In 3d5/2", "atom": "In1", "which_is": "In in CH3In, bonded to C, and to 2 Si of the surface", "atoms_like_it_with_itself": 1, "bond_lengths_ang": {"C": [2.17], "surface Si": [2.59, 2.66]}, "height_over_the_clean_face's_outermost_heavy_atom_ang": 1.2, "binding_energy_eV": {"r²SCAN": 448.63, "HSE06": 448.58, "PBEsol": 448.63}, "shifts": [{"from": "free InMe3's In bonded to 3 C", "eV": {"r²SCAN": -1.87, "HSE06": -1.91, "PBEsol": -1.88}, "initial-state_part_in_r²SCAN_eV": 0.78, "final-state_part_in_r²SCAN_eV": -2.65}], "in_r²SCAN": {"bader_charge_without_and_with_the_hole_e": [0.64, 0.71], "species'_gain_of_bader_electrons_with_the_hole": 0.78, "correction_for_the_hole's_images_already_included_eV": 1.93}}, {"line": "C 1s", "atom": "C2", "which_is": "C in CH3, bonded to 3 H, and to Si of the surface", "atoms_like_it_with_itself": 2, "bond_lengths_ang": {"H": [1.09, 1.09, 1.09], "surface Si": [1.89]}, "height_over_the_clean_face's_outermost_heavy_atom_ang": 0.8, "binding_energy_eV": {"r²SCAN": 288.67, "HSE06": 288.63, "PBEsol": 288.7}, "shifts": [{"from": "free InMe3's C bonded to 3 H and In", "eV": {"r²SCAN": -0.68, "HSE06": -0.76, "PBEsol": -0.78}, "initial-state_part_in_r²SCAN_eV": 0.91, "final-state_part_in_r²SCAN_eV": -1.59}], "in_r²SCAN": {"bader_charge_without_and_with_the_hole_e": [-0.76, -1.39], "species'_gain_of_bader_electrons_with_the_hole": 0.27, "range_of_the_like_atoms'_initial-state_shifts_from_this_one_eV": [0.0, 0.18], "correction_for_the_hole's_images_already_included_eV": 2.01}}, {"line": "C 1s", "atom": "C3", "which_is": "C in CH3In, bonded to 3 H and In", "atoms_like_it_with_itself": 1, "bond_lengths_ang": {"H": [1.09, 1.09, 1.09], "In": [2.17]}, "height_over_the_clean_face's_outermost_heavy_atom_ang": 2.5, "binding_energy_eV": {"r²SCAN": 288.12, "HSE06": 288.11, "PBEsol": 288.23}, "shifts": [{"from": "free InMe3's C bonded to 3 H and In", "eV": {"r²SCAN": -1.23, "HSE06": -1.28, "PBEsol": -1.25}, "initial-state_part_in_r²SCAN_eV": 0.65, "final-state_part_in_r²SCAN_eV": -1.88}], "in_r²SCAN": {"bader_charge_without_and_with_the_hole_e": [-0.38, -1.19], "species'_gain_of_bader_electrons_with_the_hole": 0.48, "correction_for_the_hole's_images_already_included_eV": 2.24}}, {"line": "Si 2p3/2", "atom": "Si4", "which_is": "surface Si bonded to 3 Si, and to C of the species", "atoms_like_it_with_itself": 2, "bond_lengths_ang": {"Si": [2.37, 2.38, 2.4], "species C": [1.89]}, "height_over_the_clean_face's_outermost_heavy_atom_ang": -1.1, "binding_energy_eV": {"r²SCAN": 104.14, "HSE06": 104.16, "PBEsol": 104.27}, "shifts": [{"from": "the substrate's own line", "eV": {"r²SCAN": 0.06, "HSE06": 0.06, "PBEsol": 0.05}, "initial-state_part_in_r²SCAN_eV": -0.15, "final-state_part_in_r²SCAN_eV": 0.21}], "in_r²SCAN": {"bader_charge_without_and_with_the_hole_e": [0.81, -0.66], "range_of_the_like_atoms'_initial-state_shifts_from_this_one_eV": [0.0, 0.08], "correction_for_the_hole's_images_already_included_eV": 1.83}}, {"line": "Si 2p3/2", "atom": "Si5", "which_is": "surface Si bonded to 3 Si, and to In of the species", "atoms_like_it_with_itself": 1, "bond_lengths_ang": {"Si": [2.36, 2.37, 2.38], "species In": [2.66]}, "height_over_the_clean_face's_outermost_heavy_atom_ang": -1.1, "binding_energy_eV": {"r²SCAN": 103.55, "HSE06": 103.58, "PBEsol": 103.78}, "shifts": [{"from": "the substrate's own line", "eV": {"r²SCAN": -0.52, "HSE06": -0.52, "PBEsol": -0.45}, "initial-state_part_in_r²SCAN_eV": -0.45, "final-state_part_in_r²SCAN_eV": -0.07}], "in_r²SCAN": {"bader_charge_without_and_with_the_hole_e": [-0.05, -1.31], "correction_for_the_hole's_images_already_included_eV": 1.83}}, {"line": "Si 2p3/2", "atom": "Si6", "which_is": "surface Si bonded to 2 Si, and to In of the species", "atoms_like_it_with_itself": 1, "bond_lengths_ang": {"Si": [2.48, 2.55], "species In": [2.59]}, "height_over_the_clean_face's_outermost_heavy_atom_ang": 0.8, "binding_energy_eV": {"r²SCAN": 103.43, "HSE06": 103.46, "PBEsol": 103.71}, "shifts": [{"from": "the substrate's own line", "eV": {"r²SCAN": -0.65, "HSE06": -0.64, "PBEsol": -0.51}, "initial-state_part_in_r²SCAN_eV": -0.45, "final-state_part_in_r²SCAN_eV": -0.2}], "in_r²SCAN": {"bader_charge_without_and_with_the_hole_e": [0.01, -0.62], "correction_for_the_hole's_images_already_included_eV": 1.86}}, {"line": "Si 2p3/2", "atom": "Si7", "which_is": "surface Si bonded to 4 Si", "atoms_like_it_with_itself": 2, "bond_lengths_ang": {"Si": [2.35, 2.38, 2.4, 2.4]}, "height_over_the_clean_face's_outermost_heavy_atom_ang": -1.9, "binding_energy_eV": {"r²SCAN": 103.85, "HSE06": 103.87, "PBEsol": 104.03}, "shifts": [{"from": "the substrate's own line", "eV": {"r²SCAN": -0.23, "HSE06": -0.23, "PBEsol": -0.19}, "initial-state_part_in_r²SCAN_eV": -0.25, "final-state_part_in_r²SCAN_eV": 0.02}], "in_r²SCAN": {"bader_charge_without_and_with_the_hole_e": [0.0, -1.42], "correction_for_the_hole's_images_already_included_eV": 1.81}}], "agreement_of_the_functionals": {"shifts_whose_sign_they_agree_on": 6, "shifts_whose_sign_they_disagree_on": 0, "other_shifts_within_0.1_eV_of_zero_in_one_or_more": 1, "their_mean_span": "0.07 eV, or 9% of the shifts' mean size"}, "clean_face's_top_atoms'_binding_energies_in_r²SCAN_eV": ["Si bonded to 4 Si, 0.0 Å deep: 104.58", "Si bonded to 3 Si, 0.7 Å deep: 103.16", "Si bonded to 4 Si, 1.3 Å deep: 104.15", "Si bonded to 4 Si, 1.8 Å deep: 104.14"], "structure": {"about": "In Å, with z along the outward normal. The atoms with lines are numbered, and the rest of the species and the slab's nearest atoms follow.", "cell_ang": [[13.315, 0.0, 0.0], [-6.657, 11.531, 0.0], [0.0, 0.0, 23.0]], "atoms": ["In1 0.00 0.00 0.00", "C2 1.18 -4.43 -0.42", "C3 0.95 1.49 1.27", "Si4 1.20 -4.47 -2.31", "Si5 1.25 -0.58 -2.27", "Si6 -2.45 -0.71 -0.44", "Si7 0.11 -2.48 -3.12", "C 4.57 -2.48 -0.39", "H 3.58 -2.28 0.02", "H 4.93 -3.44 0.01", "H 5.25 -1.70 -0.04", "H 1.64 2.09 0.67", "H 1.50 0.99 2.06", "H 0.20 2.14 1.71", "H 0.15 -4.53 -0.06", "H 1.59 -3.50 -0.04", "H 1.76 -5.26 -0.01", "Si 4.53 -2.51 -2.28", "Si 0.11 -2.52 -5.46", "Si 3.47 -0.57 -3.07", "Si 0.00 -6.38 -3.04", "Si 0.09 1.31 -3.12", "Si 3.45 -4.45 -3.07", "Si -2.13 -2.35 -2.26", "Si -2.08 1.11 -2.19", "Si -3.24 -0.57 -3.29", "Si -2.08 -6.30 -1.91", "Si 6.73 -2.52 -3.06", "Si 1.18 3.35 -2.49", "Si 6.78 1.32 -1.18"]}, "run_times": ["the ground state of a slab in VASP, in PBEsol and then r²SCAN, with its answer to a field (100 atoms): 862 s on 16 vCPUs (AMD EPYC).", "the ground state of a slab in VASP, in PBEsol and then r²SCAN and then HSE06 (100 atoms): 1,274 s on 16 vCPUs (AMD EPYC).", "a core hole of a slab in VASP, in PBEsol and then r²SCAN, 7 runs (100 atoms): 332 to 490 s each on 16 vCPUs (AMD EPYC, Intel Xeon).", "a core hole of a slab in VASP, in PBEsol and then r²SCAN and then HSE06, 7 runs (100 atoms): 529 to 671 s each on 16 vCPUs (AMD EPYC, Intel Xeon)."]}